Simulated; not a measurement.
{"formula": "Tb3ONSe2", "space_group": "C2/m", "property": "point defect", "of": {"defect": "O vacancy"}, "method": {"name": "r²SCAN supercell at one k-point, searched from several starting structures in PBEsol, corrected for its size, and set against HSE06's band edges", "program": "VASP 6.6.1, with our DFT code for the band edges and the permittivity, and pydefect 0.10.1 for the correction", "known_error": "Seven anion vacancies' levels were 0.6 eV from measured ones on average; formation energies were 0.5 eV off for Schottky and Frenkel pairs, nearly all in halides, and a like calculation of neutral oxygen vacancies was 0.8 eV off."}, "notes": ["Charges from +2 to 0 were calculated, in a supercell of 56 atoms whose images lie 9.7 Å apart. There, at one mean-value k-point, away from Γ, VASP relaxed six defect structures with PBEsol, and then, with r²SCAN, the best at each charge that the defect held. A relaxation stops, often at its first step in the second functional, once it is predicted to gain under 4 meV more in the first or 8 meV in the second, and that gain is counted. One that runs out of steps may have up to 50 meV left. The size correction (after Kumagai and Oba) uses a static permittivity of 13.0 to 16.6 by axis.", "Aligned by the mean electrostatic potential, HSE06's valence-band top lies 0.35 eV below r²SCAN's, and its conduction-band bottom 0.13 eV above r²SCAN's, whose gap is 2.45 eV with the supercell's settings. The 4f electrons of Tb are held in the core, so any band edge, level or trapping that they would bring is left out. Unless it is said below, a deep level stays put while those edges move, so its depth changes by that edge's shift.", "The remaining notes are on the crystal's structure and ground state.", "Tb is calculated as trivalent, with its 4f electrons held in the core, so their moment and levels are left out. Its PAW file is pslibrary's, regenerated with an added f projector that was set by agreement with VASP.", "Tb's filled 4f level can really lie above the anions' bands, and narrow the gap greatly.", "The gap in r²SCAN is usually too narrow, unless a real 4f level lies inside it."], "caution": "Some of these results are doubtful; see the notes after them.", "structure": {"cell": {"a": 15.548, "b": 3.914, "c": 9.753, "beta": 98.17}, "sites": [["Tb", "4i", 0.0476, 0, 0.2586], ["Tb", "4i", 0.1943, 0, 0.675], ["Tb", "4i", 0.3926, 0, 0.0555], ["O", "4i", 0.4627, 0, 0.8623], ["N", "4i", 0.0952, 0, 0.811], ["Se", "4i", 0.2141, 0, 0.1497], ["Se", "4i", 0.3702, 0, 0.5289]], "relaxed_in": "r²SCAN", "starting_structure": "a calculated one from the Materials Project"}, "values": {"host_band_gap_eV": 2.94, "stable_charges": [2, 1, 0], "further_charges_may_be_stable": true, "transition_levels": [{"charges": "+2/+1", "above_valence_band_eV": 1.66, "below_conduction_band_eV": 1.27}, {"charges": "+1/0", "above_valence_band_eV": 2.36, "below_conduction_band_eV": 0.58}], "formation_energy_with_fermi_level_at_valence_band_top_eV": {"+2": -3.31, "+1": -1.64, "0": 0.72}, "formation_energy_with_fermi_level_in_mid_gap_eV": -0.37, "growth_for_these_energies": {"favours_the_defect": "most", "chemical_potentials_from_elements_at_0_K_eV": {"O": -5.97}, "in_equilibrium_with": ["solid Tb₄N₂Se₃ from the Materials Project", "solid Tb₂O₂Se from the Materials Project", "solid TbN from the Materials Project", "solid Tb₅Se₆ from Alexandria"]}, "opposite_growth": {"chemical_potentials_from_elements_at_0_K_eV": {"O": -4.77}, "in_equilibrium_with": ["N₂ gas at 1000 K and 1 bar", "solid Tb₄N₂Se₃ from the Materials Project", "solid Tb₂O₂Se from the Materials Project", "solid Tb₃NSe₃ (structure by analogy)"], "adds_to_formation_energy_eV": 1.2}, "unpaired_electrons": {"+2": 0, "+1": 1, "0": 0}, "capture_of_a_carrier": {"charge_before": 1, "captures": "hole", "zero_phonon_line_eV": 1.66, "relaxation_energy_eV": 0.71, "mean_phonon_energy_meV": 34, "huang_rhys_factor": 20.9, "classical_barrier_to_nonradiative_capture_eV": 0.32, "emission_peak_if_radiative_eV": 0.96, "emission_width_at_300_K_eV": 0.48}}, "ground_state": {"method": "r²SCAN", "program": "our DFT code", "energy_above_hull_meV_per_atom": 2, "magnetic_order_without_4f_moments": "none"}, "notes_on_the_results": {"notes": ["At a charge of +2, its 4 nearest Tb (at first 2.28 to 2.31 Å away) move about 0.3 Å outwards, and its nearest O (at first 2.77 Å away) moves about 0.25 Å inwards. At a charge of +1, with one unpaired electron and 76% of the atoms' spin on four Tb, its 4 nearest Tb (at first 2.28 to 2.31 Å away) move about 0.15 Å outwards, and its nearest O (at first 2.77 Å away) moves about 0.15 Å inwards. At a charge of 0, its 4 nearest Tb (at first 2.28 to 2.31 Å away) move about 0.1 Å outwards, and its nearest O (at first 2.77 Å away) moves about 0.05 Å inwards.", "The competing phases have Tb only as trivalent, so a real phase with another valence could raise the defect's least cost. These energies put the crystal 2 meV per atom above its competing phases of other formulas, which is within the functional's error, so it is taken as level with them, which narrows the chemical potentials' range or fixes them.", "At a charge of +1 the defect can capture a hole from the valence-band top, which frees 1.66 eV. The atoms then move, by 4.3 amu^½ Å in mass-weighted distance, and give 0.71 eV to phonons, so the emission peaks at 0.96 eV. Of that relaxation, 0.18 eV is the correction for the cell's size, mostly for the ions' polarisation beyond it. The motion and its forces are only those within the cell. By the forces that set off that motion, the phonons' mean energy is 34 meV, and so the Huang–Rhys factor is 21. That makes the band 0.36 eV wide at half its height in the cold, and 0.48 eV at 300 K. The two states' parabolas cross 0.32 eV up, which is the classical barrier to capture without light. Any error in HSE06's gap passes into these energies. Stiff modes rule the phonons' mean energy, so the Huang–Rhys factor is a lower bound. In our tests in GaN, this method's emission peaks were 0.15 to 0.9 eV too low.", "No run was made at a negative charge, since the search stops where PBEsol shows no level of the defect's own for more electrons, so such a state isn't ruled out.", "N₂ and O₂ are taken as no richer than at 1000 K and 1 bar, and all else is at 0 K. With the Fermi level less than 1.65 eV above the valence-band top its energy is below zero, so it would form until it had pushed the Fermi level back.", "HSE06 often makes so wide a gap too narrow, by a few tenths of an eV or, in the widest, by over 2 eV, so levels may lie further from one edge or both than is given, and one just inside the true gap may be missed. The edges' error also passes into the formation energies of charged states, and of those with a shallow or localised carrier."]}, "run_times": {"this_property": ["Our DFT code, r²SCAN single point (14 atoms, 36 k-points): 11 s on 4 vCPUs (AMD EPYC).", "Our DFT code, HSE06 single point with band energies (14 atoms, 36 k-points, bands at 2 k-points): 2.6 min on 16 vCPUs (AMD EPYC).", "Our DFT code, r²SCAN single point with band energies (14 atoms, 81 k-points, bands at 4 k-points): 24 s on 4 vCPUs (AMD EPYC).", "Our DFT code, r²SCAN DFPT Γ-point phonons, permittivity and Born charges with their ground state (14 atoms, 60 k-points, 768-point k-mesh for the field's response in a reduced basis): 24 min on 16 vCPUs (AMD EPYC).", "pydefect, finite-size charge corrections, 8 runs: 2 s each on 4 vCPUs (Intel Xeon), summing to 16 s.", "Its runs, timed or not, include those on the perfect crystal, and any on an element, but not those behind its hull of competing phases."]}}